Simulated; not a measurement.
{"formula": "Ti3In", "space_group": "P6_3/mmc", "property": "electric field gradients and quadrupole couplings", "method": {"name": "r²SCAN", "program": "dft", "known_error": "In our tests on 74 crystals, 83 quadrupole couplings of various elements lay typically 10% from the measured ones, and within 25% four times in five, though small ones can be far off."}, "notes": ["The gradients are for atoms at rest. Vzz is the tensor's principal value of largest size. A coupling is the size of eQVzz/h, for the isotope's tabulated quadrupole moment Q (Stone, IAEA, INDC(NDS)-0833, 2021).", "Spin–orbit coupling is left out, which can move the gradients at and beside In. In our tests it moved some heavy elements' by next to nothing, and Bi's in Bi₂Se₃ by over half.", "The remaining notes are on the crystal's structure and ground state.", "A real form can lie above another if it is made at high pressure or temperature. DFT can also misrank two forms, as r²SCAN puts rutile above anatase, and hcp Co above bcc."], "caution": "Some of these results are doubtful; see the notes after them.", "values": {"sites": {"Ti": {"Vzz_1e21_V_per_m2": -2.0, "asymmetry": 0.13, "isotope": "49Ti", "quadrupole_coupling_size_MHz": 11.9, "highest_NQR_line_MHz": 2.55}, "In": {"Vzz_1e21_V_per_m2": 1.32, "asymmetry": 0.0, "Vzz_axis": "along c", "isotope": "115In", "quadrupole_coupling_size_MHz": 24.7, "highest_NQR_line_MHz": 4.11}}}, "structure": {"cell": {"a": 5.9, "c": 4.771}, "sites": [["Ti", "6h", 0.8345, 0.669, 0.25], ["In", "2c", "1/3", "2/3", 0.25]], "relaxed_in": "r²SCAN", "starting_structure": "a calculated one from the Materials Project"}, "ground_state": {"method": "r²SCAN", "program": "dft", "energy_above_hull_meV_per_atom": 20, "magnetic_order": "none"}, "notes_on_the_results": {"notes": ["By Löwdin's projections, In's p orbital along the axis of Vzz holds 0.98 electrons, and the two across it 0.96 each on average. These counts move charge from anions to cations, so they compare only between sites with like neighbours, and to about 0.03 electron. So small an imbalance says little about the gradient.", "At Ti, a coarser mesh of k-points may change the gradient by up to a quarter, or by 0.04 × 10²¹ V/m² where it is small.", "The remaining notes are on the crystal's structure and ground state.", "The crystal lies 20 meV per atom above another structure of this formula, one from the Materials Project in space group I4/mmm."]}, "run_times": {"this_property": ["r²SCAN single point with electric field gradients (8 atoms, 3,332 k-points): 5 s on 16 vCPUs (AMD EPYC).", "r²SCAN single point with electric field gradients (8 atoms, 1,573 k-points): 10 s on 4 vCPUs (AMD EPYC).", "r²SCAN single point (8 atoms, 891 k-points): 22 s on 4 vCPUs (AMD EPYC).", "Together these used 3.5 vCPU-minutes."]}}